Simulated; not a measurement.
{"formula": "SnBiAs2", "space_group": "R-3m", "property": "electric field gradients and quadrupole couplings", "method": {"name": "r²SCAN+rVV10", "program": "dft", "known_error": "In our tests on 74 crystals, 83 quadrupole couplings of various elements lay typically 10% from the measured ones, and within 25% four times in five, though small ones can be far off."}, "notes": ["The gradients are for atoms at rest. Vzz is the tensor's principal value of largest size. A coupling is the size of eQVzz/h, for the isotope's tabulated quadrupole moment Q (Stone, IAEA, INDC(NDS)-0833, 2021, and for Bi arXiv:2503.19488). The gradients are calculated with harder PAW data than usual, which can change the gradients at elements other than Bi by about a tenth.", "Spin–orbit coupling is left out, which can move the gradients at and beside Sn and Bi. In our tests it moved some heavy elements' by next to nothing, and Bi's in Bi₂Se₃ by over half."], "caution": "Some of these results are doubtful; see the notes after them.", "structure": {"cell": {"a": 4.123, "c": 20.323}, "sites": [["Sn", "3a", 0, 0, 0], ["Bi", "3b", 0, 0, 0.5], ["As", "6c", 0, 0, 0.2545]], "relaxed_in": "r²SCAN+rVV10", "starting_structure": "a calculated one from the Alexandria database"}, "values": {"sites": {"Sn": {"Vzz_1e21_V_per_m2": 0.89, "asymmetry": 0.0}, "Bi": {"Vzz_1e21_V_per_m2": -0.59, "asymmetry": 0.0, "Vzz_axis": "along c", "isotope": "209Bi", "quadrupole_coupling_size_MHz": 6.05, "highest_NQR_line_MHz": 1.01}, "As": {"Vzz_1e21_V_per_m2": 0.76, "asymmetry": 0.0, "isotope": "75As", "quadrupole_coupling_size_MHz": 5.68, "highest_NQR_line_MHz": 2.84}}}, "ground_state": {"method": "r²SCAN+rVV10", "program": "dft", "energy_above_hull_meV_per_atom": 41, "magnetic_order": "none"}, "notes_on_the_results": {"notes": ["By Löwdin's projections, Bi's p orbital along the axis of Vzz holds 0.88 electrons, and the two across it 0.89 each on average. These counts move charge from anions to cations, so they compare only between sites with like neighbours, and to about 0.03 electron. In our tests an imbalance of under 0.2 electron followed the gradient poorly.", "At Sn and As, a coarser mesh of k-points may change the gradient by up to a quarter, or by 0.04 × 10²¹ V/m² where it is small.", "The remaining notes are on the crystal's structure and ground state.", "Spin–orbit coupling takes the ground state's density of states at the Fermi level from 0.43 to 0.53 per eV per atom."]}, "run_times": {"this_property": ["r²SCAN+rVV10 single point with electric field gradients, 2 runs (4 atoms, 800 eV cutoff): 18 s (4,000 k-points) and 36 s (10,976 k-points) on 16 vCPUs (AMD EPYC).", "r²SCAN+rVV10 single point (4 atoms, 2,048 k-points): 26 s on 4 vCPUs (AMD EPYC).", "Together these used 16 vCPU-minutes."]}}